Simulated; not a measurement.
{"formula": "SrCoO3", "space_group": "R-3m", "property": "magnetic moments under pressure", "method": {"name": "r²SCAN+U (U = 2.3 eV on Co), from cells of slightly less and more volume with the shape and atoms relaxed, at 0 K", "program": "dft", "known_error": "In our tests of r²SCAN on three strongly magnetic metals, the net moment's fall with pressure was within 12% of the measured one in two of them, but three times too small in YFe₂, and in 29 crystals whose d ln m/d ln V was 1 or more, another meta-GGA found no magnetic order in half, and typically differed by a factor of two in the rest."}, "notes": ["The remaining notes are on the crystal's structure and ground state.", "A real form can lie above another if it is made at high pressure or temperature. DFT can also misrank two forms, as r²SCAN puts rutile above anatase, and hcp Co above bcc.", "r²SCAN+U can choose the wrong magnetic order, or give one to a crystal that really has none.", "With a U, an order of the d orbitals can distort a crystal far more than it really does."], "caution": "Some of these results are doubtful; see the notes after them.", "values": {"log_moment_slope_with_log_volume": 0.61, "hydrostatic_bulk_modulus_GPa": 153}, "structure": {"cell": {"a": 5.436, "c": 6.576}, "sites": [["Sr", "3a", 0, 0, 0], ["Co", "3b", 0, 0, 0.5], ["O", "9e", 0.5, 0, 0]], "relaxed_in": "r²SCAN+U (U = 2.3 eV on Co)", "starting_structure": "a measured one from the Crystallography Open Database"}, "ground_state": {"method": "r²SCAN+U", "program": "dft", "energy_above_hull_meV_per_atom": 86, "magnetic_order": "ferromagnetic", "kind_of_order_is_decided_in_this_method": false}, "notes_on_the_results": {"notes": ["With 2% less and more volume (steps of 0.02 in ln V), and the shape and atoms relaxed, in the same magnetic order, the pressure changes by +3.20 and −2.90 GPa, which is a bulk modulus of 153 GPa. Each 1% of volume changes a by 0.34% and c by 0.31%.", "The integral of the spin density's size, which is 0.63 μB per atom, changes by −1.15% when squeezed and by +1.31% when stretched, so d ln m/d ln V is 0.61. The net moment changes by −0.034 and +0.044 μB per formula unit.", "Its elastic constants didn't settle whether the structure is mechanically stable, and these results are for it with its symmetry kept.", "The remaining notes are on the crystal's structure and ground state.", "The crystal's structure is within 0.1 Å of space group Pm-3m.", "The crystal's relaxation began in space group Pm-3m with 5 atoms in the primitive cell, and didn't keep that symmetry.", "Another structure of this formula, one built by analogy with a form of BaSr₃Co₄O₁₂, in space group Pnma, lies 83 meV per atom below the crystal.", "The magnetic order is undecided, since the lowest states are too close to rank with confidence.", "The Co ions lie on a symmetry axis and, by a rough count from the net moment, may have their d level partly filled, and no run started from a Jahn–Teller distortion that alternates from ion to ion. So r²SCAN+U could have missed a gap that needs such a distortion, or an order of the orbitals or charges.", "The crystal comes out as a metal with its U, which suits insulators: a U favours moments, and an order of charges or orbitals that would open a gap can be missed."]}, "run_times": {"this_property": ["r²SCAN+U relaxation in a fixed cell, 5 runs (5 atoms, 1,458 k-points, spin-polarised, 1 step): 7 to 21 s each on 16 vCPUs, summing to 51 s."]}}